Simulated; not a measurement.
{"conductor": "TiSi (FeB type)", "space_group": "Pnma (62)", "shape": "a free-standing (010) film", "atoms_in_the_bare_cut's_repeat": "Ti6Si6", "nominal_thickness_nm_at_r²SCAN's_lattice": 0.54, "series": ["The (010) films of TiSi (FeB type)"], "about": "The ballistic conductance counts the channels that are open along the current, with the atoms at rest. It's the most that this perfect periodic structure could pass, with ideal contacts, and isn't a resistivity: a real line conducts far less once it's longer than a mean free path, and roughness can scatter its surface's states most.", "method": "Plane-wave PAW DFT in VASP, in r²SCAN, PBEsol and RPBE, at 450 eV, with the datasets Si and Ti_pv, about 15 Å of vacuum and no dipole correction. The structure is r²SCAN's, and in PBEsol and RPBE it's scaled evenly to that method's own bulk volume, without being relaxed again. The self-consistent run, which gives the work function, has a Gaussian smearing of 0.06 eV, and k-points that span 60 Å or more. In its fixed potential we took the bands and their slopes at 186 k-points in r²SCAN, on a mesh that is 2 times as fine near the Fermi level. Our own script then continued each level linearly across its cell of that mesh, found the chemical potential at 300 K, and averaged the number of open channels over the electrons' energies. The bulk's values are calculated likewise, along the same direction. The nominal thickness is that of a layer that holds the conductor's atoms at the bulk's mean volume for an atom. The excess energy is at 0 K, over as much of the bulk crystal as its atoms make. 1 fΩ m² is 10⁻¹⁵ Ω m², and one quantum is 77.5 µS.", "structure_found_by": "It's a flat cut through the crystal. It keeps r²SCAN's bulk lattice along its plane, in the shortest repeat. PBEsol relaxed all its atoms, both as cut and from a shaken start with no symmetry. The shaken one ended no lower, to within 5 meV, so r²SCAN then relaxed the other. Longer repeats and other packings weren't searched, so it needn't be the lowest form, and a real film might reconstruct or break up. r²SCAN's relaxation has 0.1 eV of smearing, and k-points that span 40 Å or more. With those it also tried a start with parallel moments and one with mixed signs. No moment of 0.1 μB stayed that lowers the cell by 3 meV, so the final runs start with no spin.", "tests": "Our sums gave free electrons' exact conductance within 1% in one, two and three dimensions, but they can miscount at a node or a small gap, usually upwards, unless the mesh there is very fine. Several metals' bulk conductances are within about 1% of those that a second code, our DFT code, gave by another method, and CoSi's and CuAl2's within 3%. A finer mesh moved most tested bulks' by at most about 1%. In seven films, of Cu, Ru, Mo, NiAl, MoP, CoSi and NbAs, a cutoff of 600 eV, 5 Å more vacuum, denser k-points or a finer mesh for the bands moved r²SCAN's conductance by at most 1.1%, its excess energy by 0.4% and its work function by 0.03 eV (0.7%). ", "lab_check": "The conductance hasn't been checked against measurements. The work functions missed our check, on 24 clean faces of ten elements, in films of 1.5 nm or more, against Derry, Kern and Worth's recommended values (as arXiv:1902.07811 quotes them). On average r²SCAN's were 0.28 eV (5.9%) off, PBEsol's 0.20 eV (4.2%) and RPBE's 0.41 eV (8.7%), mostly too low, where our mark was 5%. Their changes between faces were 38 to 43% off, against a mark of 35%, though about 89% had the right sign.", "results": {"r²SCAN": {"ballistic_conductance_along": {"[001]": {"in_quanta_of_2e2_over_h_per_nm_of_width": 2.17, "per_area_of_the_cross_section_per_fOhm_m2": 0.309, "the_bulk's_per_fOhm_m2": 0.232, "over_the_bulk's": 1.33, "quanta_with_the_chemical_potential_shifted_by_eV": {"-0.2": 3.29, "-0.1": 2.29, "+0.1": 2.37, "+0.2": 1.65}, "conductivity_over_the_bulk's_if_all_states_had_one_lifetime": 0.989}, "[100]": {"in_quanta_of_2e2_over_h_per_nm_of_width": 1.4, "per_area_of_the_cross_section_per_fOhm_m2": 0.199, "the_bulk's_per_fOhm_m2": 0.239, "over_the_bulk's": 0.832, "quanta_with_the_chemical_potential_shifted_by_eV": {"-0.2": 2.88, "-0.1": 1.49, "+0.1": 1.73, "+0.2": 2.05}, "conductivity_over_the_bulk's_if_all_states_had_one_lifetime": 0.547}}, "density_of_states_at_the_chemical_potential_per_eV_and_atom_of_the_conductor": 0.34, "the_bulk's_density_of_states": 0.239, "work_function_eV": 4.11, "excess_energy_eV_per_atom": 0.671, "excess_energy_per_nominal_surface_J_m2": 1.99}, "PBEsol": {"lengths_scaled_by": 0.9945, "ballistic_conductance_along": {"[001]": {"in_quanta_of_2e2_over_h_per_nm_of_width": 2.36, "per_area_of_the_cross_section_per_fOhm_m2": 0.338, "the_bulk's_per_fOhm_m2": 0.245, "over_the_bulk's": 1.38, "quanta_with_the_chemical_potential_shifted_by_eV": {"-0.2": 3.22, "-0.1": 2.6, "+0.1": 2.77, "+0.2": 1.69}, "conductivity_over_the_bulk's_if_all_states_had_one_lifetime": 1.0}, "[100]": {"in_quanta_of_2e2_over_h_per_nm_of_width": 1.55, "per_area_of_the_cross_section_per_fOhm_m2": 0.222, "the_bulk's_per_fOhm_m2": 0.254, "over_the_bulk's": 0.875, "quanta_with_the_chemical_potential_shifted_by_eV": {"-0.2": 2.93, "-0.1": 1.9, "+0.1": 1.92, "+0.2": 2.47}, "conductivity_over_the_bulk's_if_all_states_had_one_lifetime": 0.573}}, "density_of_states_at_the_chemical_potential_per_eV_and_atom_of_the_conductor": 0.389, "the_bulk's_density_of_states": 0.261, "work_function_eV": 4.14, "excess_energy_eV_per_atom": 0.725, "excess_energy_per_nominal_surface_J_m2": 2.17}, "RPBE": {"lengths_scaled_by": 1.0103, "ballistic_conductance_along": {"[001]": {"in_quanta_of_2e2_over_h_per_nm_of_width": 2.26, "per_area_of_the_cross_section_per_fOhm_m2": 0.319, "the_bulk's_per_fOhm_m2": 0.235, "over_the_bulk's": 1.36, "quanta_with_the_chemical_potential_shifted_by_eV": {"-0.2": 3.2, "-0.1": 2.51, "+0.1": 2.49, "+0.2": 1.59}, "conductivity_over_the_bulk's_if_all_states_had_one_lifetime": 1.0}, "[100]": {"in_quanta_of_2e2_over_h_per_nm_of_width": 1.48, "per_area_of_the_cross_section_per_fOhm_m2": 0.209, "the_bulk's_per_fOhm_m2": 0.243, "over_the_bulk's": 0.858, "quanta_with_the_chemical_potential_shifted_by_eV": {"-0.2": 2.93, "-0.1": 1.74, "+0.1": 1.88, "+0.2": 2.37}, "conductivity_over_the_bulk's_if_all_states_had_one_lifetime": 0.573}}, "density_of_states_at_the_chemical_potential_per_eV_and_atom_of_the_conductor": 0.4, "the_bulk's_density_of_states": 0.273, "work_function_eV": 3.96, "excess_energy_eV_per_atom": 0.592, "excess_energy_per_nominal_surface_J_m2": 1.72}}, "agreement_on_the_conductance_per_area": {"[001]": {"range_across_methods_as_percent_of_their_mean": 9, "it_is": "above the bulk's in every method"}, "[100]": {"range_across_methods_as_percent_of_their_mean": 11, "it_is": "below the bulk's in every method"}}, "inside_the_film": {"about": "In r²SCAN. The shares of the conductance along [001] weigh each state by its projections on the atoms' spheres, which favour d orbitals.", "layers": 3, "spacings_of_the_top_layers_in_the_bulk_and_here_A": [[1.817, 1.796], [1.817, 1.796]], "percent_of_the_conductance_by_layer_from_the_top": [["Ti2Si2", 39.5], ["Ti2Si2", 21.0], ["Ti2Si2", 39.5]]}, "structure_in_r²SCAN": {"repeat_A": [[4.9922, 0.0, 0.0], [0.0, 6.5106, 0.0]], "currents'_directions": {"[001]": [1.0, 0.0, 0.0], "[100]": [0.0, 1.0, 0.0]}, "atoms_A": [["Si", 3.05, 6.777, 7.36], ["Si", 4.438, 10.033, 7.36], ["Ti", 5.54, 7.658, 7.649], ["Ti", 1.949, 4.403, 7.649], ["Si", 6.8, 6.258, 9.3], ["Si", 5.681, 9.513, 9.3], ["Ti", 4.379, 5.366, 9.3], ["Ti", 3.11, 8.621, 9.3], ["Si", 3.05, 6.777, 11.24], ["Si", 4.438, 10.033, 11.24], ["Ti", 5.54, 7.658, 10.951], ["Ti", 1.949, 4.403, 10.951]]}, "run_times": ["r²SCAN relaxation of a bulk crystal, in VASP, 2 runs (8 atoms): 117 to 236 s each on 16 vCPUs (AMD EPYC).", "r²SCAN bands of a bulk crystal, in VASP (8 atoms): 3,842 s on 32 vCPUs (AMD EPYC).", "PBEsol relaxation of a bulk crystal, in VASP, 2 runs (8 atoms): 34 to 178 s each on 16 vCPUs (Intel Xeon).", "PBEsol bands of a bulk crystal, in VASP (8 atoms): 1,099 s on 32 vCPUs (AMD EPYC).", "RPBE relaxation of a bulk crystal, in VASP, 2 runs (8 atoms): 49 to 155 s each on 16 vCPUs (AMD EPYC, Intel Xeon).", "RPBE bands of a bulk crystal, in VASP (8 atoms): 1,544 s on 32 vCPUs (AMD EPYC).", "PBEsol relaxation of a film, in VASP, 2 runs (12 atoms): 316 to 737 s each on 16 vCPUs (AMD EPYC).", "r²SCAN relaxation of a film, in VASP (12 atoms): 939 s on 16 vCPUs (AMD EPYC).", "r²SCAN single point of a film, in VASP, 2 runs (12 atoms): 518 to 1,097 s each on 16 vCPUs (AMD EPYC, Intel Xeon).", "r²SCAN bands of a film, in VASP (12 atoms): 5,333 s on 16 vCPUs (AMD EPYC).", "r²SCAN single point of a bulk crystal, in VASP (8 atoms): 557 s on 16 vCPUs (AMD EPYC).", "PBEsol bands of a film, in VASP (12 atoms): 1,299 s on 16 vCPUs (AMD EPYC).", "PBEsol single point of a bulk crystal, in VASP (8 atoms): 187 s on 16 vCPUs (AMD EPYC).", "RPBE bands of a film, in VASP (12 atoms): 867 s on 16 vCPUs (AMD EPYC).", "RPBE single point of a bulk crystal, in VASP (8 atoms): 165 s on 16 vCPUs (AMD EPYC)."]}